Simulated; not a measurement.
{"formula": "BaSrSi4O4N4", "space_group": "P1", "property": "Raman spectrum", "method": {"name": "harmonic modes at Γ, from force constants, Born charges and Raman tensors by perturbation theory in r²SCAN, with Placzek's formula for a powder's areas at 532 nm and 300 K, off resonance", "program": "The DFT code, with our own scripts for the modes, their symmetries and their areas", "known_error": "In our tests on 40 insulators, half of 110 measured Raman lines were met within 1.4%, and nine in ten within 7%; the line of largest area was the one that is measured strongest in 8 of 10 crystals (whose spectra we took from memory), and no efficiency was set against a measured one."}, "notes": ["Strongest means of largest area. Widths aren't calculated, and a narrow line may stand taller.", "Only a few kinds of bond are examined in naming a mode's motion, so it may also stretch others.", "Stability away from Γ wasn't calculated.", "The remaining notes are on the crystal's structure and ground state.", "The gap in r²SCAN is typically 20 to 30% too narrow, by our tests."], "caution": "Some of these results are doubtful; see the notes after them.", "structure": {"cell": {"a": 7.294, "b": 7.283, "c": 7.281, "alpha": 82.16, "beta": 80.98, "gamma": 81.03}, "sites": [["Ba", "1a", 0, 0, 0], ["Ba", "1a", 0.1111, 0.9918, 0.474], ["Sr", "1a", 0.1237, 0.47, 0.9653], ["Sr", "1a", 0.9845, 0.5264, 0.5078], ["Si", "1a", 0.4462, 0.6519, 0.2044], ["Si", "1a", 0.4553, 0.1535, 0.7071], ["Si", "1a", 0.4552, 0.5555, 0.606], ["Si", "1a", 0.4639, 0.0611, 0.1043], ["Si", "1a", 0.6446, 0.878, 0.4262], ["Si", "1a", 0.656, 0.3803, 0.9258], ["Si", "1a", 0.6578, 0.7761, 0.8298], ["Si", "1a", 0.661, 0.2815, 0.3327], ["O", "1a", 0.2266, 0.668, 0.1828], ["O", "1a", 0.2336, 0.1782, 0.6967], ["O", "1a", 0.2369, 0.6387, 0.6439], ["O", "1a", 0.2502, 0.1606, 0.1336], ["O", "1a", 0.8608, 0.8371, 0.3371], ["O", "1a", 0.8718, 0.3526, 0.8314], ["O", "1a", 0.8796, 0.3053, 0.3195], ["O", "1a", 0.8802, 0.7854, 0.7993], ["N", "1a", 0.493, 0.8643, 0.2671], ["N", "1a", 0.5046, 0.3628, 0.768], ["N", "1a", 0.5114, 0.4837, 0.384], ["N", "1a", 0.5216, 0.9839, 0.8848], ["N", "1a", 0.5946, 0.1, 0.4995], ["N", "1a", 0.5939, 0.5999, 1.0015], ["N", "1a", 0.601, 0.7184, 0.6216], ["N", "1a", 0.6201, 0.2155, 0.1205]], "relaxed_in": "r²SCAN", "starting_structure": "a calculated one from the Alexandria database"}, "values": {"lines_allowed_by_symmetry": 81, "strongest_line_cm-1": 397, "strongest_line_percent_of_area": 18, "strongest_line_efficiency_1e-9_per_cm_per_sr": 26, "total_efficiency_1e-9_per_cm_per_sr": 140, "lines": [{"frequency_cm-1": 57, "symmetry": "A", "area_percent_of_strongest": 4, "kinetic_energy_and_motion": "Ba 67%, Sr 28%"}, {"frequency_cm-1": 59, "symmetry": "A", "area_percent_of_strongest": "<1", "kinetic_energy_and_motion": "Sr 47%, Ba 46%"}, {"frequency_cm-1": 75, "symmetry": "A", "area_percent_of_strongest": 28, "kinetic_energy_and_motion": "Ba 78%"}, {"frequency_cm-1": 86, "symmetry": "A", "area_percent_of_strongest": 4, "kinetic_energy_and_motion": "Ba 40%, Sr 30%"}, {"frequency_cm-1": 92, "symmetry": "A", "area_percent_of_strongest": 8, "kinetic_energy_and_motion": "Sr 46%, Ba 34%"}, {"frequency_cm-1": 95, "symmetry": "A", "area_percent_of_strongest": 12, "kinetic_energy_and_motion": "Sr 59%, Ba 24%"}, {"frequency_cm-1": 107, "symmetry": "A", "area_percent_of_strongest": 9, "kinetic_energy_and_motion": "Ba 34%, Sr 31%, Si 16%"}, {"frequency_cm-1": 110, "symmetry": "A", "area_percent_of_strongest": 4, "kinetic_energy_and_motion": "Sr 30%, O 23%, Ba 21%"}, {"frequency_cm-1": 118, "symmetry": "A", "area_percent_of_strongest": 7, "kinetic_energy_and_motion": "Ba 42%, Sr 20%, N 16%"}, {"frequency_cm-1": 134, "symmetry": "A", "area_percent_of_strongest": 4, "kinetic_energy_and_motion": "Sr 42%, Ba 40%"}, {"frequency_cm-1": 139, "symmetry": "A", "area_percent_of_strongest": "<1", "kinetic_energy_and_motion": "Sr 45%, Ba 26%, O 17%"}, {"frequency_cm-1": 149, "symmetry": "A", "area_percent_of_strongest": 8, "kinetic_energy_and_motion": "Sr 61%, Ba 22%"}, {"frequency_cm-1": 164, "symmetry": "A", "area_percent_of_strongest": 1, "kinetic_energy_and_motion": "O 51%, Si 17%, N 15%"}, {"frequency_cm-1": 170, "symmetry": "A", "area_percent_of_strongest": 1, "kinetic_energy_and_motion": "O 49%, Si 17%, Sr 16%"}, {"frequency_cm-1": 189, "symmetry": "A", "area_percent_of_strongest": 18, "kinetic_energy_and_motion": "O 49%, N 33%"}, {"frequency_cm-1": 203, "symmetry": "A", "area_percent_of_strongest": 1, "kinetic_energy_and_motion": "O 43%, N 22%, Si 19%"}, {"frequency_cm-1": 206, "symmetry": "A", "area_percent_of_strongest": "<1", "kinetic_energy_and_motion": "O 47%, Si 22%, N 20%"}, {"frequency_cm-1": 207, "symmetry": "A", "area_percent_of_strongest": 2, "kinetic_energy_and_motion": "O 44%, N 22%, Sr 16%"}, {"frequency_cm-1": 233, "symmetry": "A", "area_percent_of_strongest": 30, "kinetic_energy_and_motion": "O 70%"}, {"frequency_cm-1": 240, "symmetry": "A", "area_percent_of_strongest": 34, "kinetic_energy_and_motion": "O 76%"}, {"frequency_cm-1": 249, "symmetry": "A", "area_percent_of_strongest": 10, "kinetic_energy_and_motion": "O 58%, Si 22%, N 18%"}, {"frequency_cm-1": 252, "symmetry": "A", "area_percent_of_strongest": 4, "kinetic_energy_and_motion": "O 54%, Si 26%, N 18%"}, {"frequency_cm-1": 259, "symmetry": "A", "area_percent_of_strongest": 21, "kinetic_energy_and_motion": "O 47%, N 26%, Si 25%"}, {"frequency_cm-1": 270, "symmetry": "A", "area_percent_of_strongest": 3, "kinetic_energy_and_motion": "O 50%, Si 29%, N 19%"}, {"frequency_cm-1": 271, "symmetry": "A", "area_percent_of_strongest": 9, "kinetic_energy_and_motion": "O 52%, Si 27%, N 18%"}, {"frequency_cm-1": 283, "symmetry": "A", "area_percent_of_strongest": 75, "kinetic_energy_and_motion": "O 88%"}, {"frequency_cm-1": 311, "symmetry": "A", "area_percent_of_strongest": 20, "kinetic_energy_and_motion": "O 90%"}, {"frequency_cm-1": 331, "symmetry": "A", "area_percent_of_strongest": "<1", "kinetic_energy_and_motion": "O 58%, Si 27%"}, {"frequency_cm-1": 332, "symmetry": "A", "area_percent_of_strongest": "<1", "kinetic_energy_and_motion": "O 56%, Si 28%, N 15%"}, {"frequency_cm-1": 335, "symmetry": "A", "area_percent_of_strongest": 2, "kinetic_energy_and_motion": "O 77%"}, {"frequency_cm-1": 345, "symmetry": "A", "area_percent_of_strongest": 3, "kinetic_energy_and_motion": "O 40%, Si 38%, N 20%"}, {"frequency_cm-1": 348, "symmetry": "A", "area_percent_of_strongest": 2, "kinetic_energy_and_motion": "O 47%, Si 32%, N 19%"}, {"frequency_cm-1": 349, "symmetry": "A", "area_percent_of_strongest": "<1", "kinetic_energy_and_motion": "O 55%, Si 28%, N 16%"}, {"frequency_cm-1": 372, "symmetry": "A", "area_percent_of_strongest": 1, "kinetic_energy_and_motion": "Si 48%, O 42%"}, {"frequency_cm-1": 374, "symmetry": "A", "area_percent_of_strongest": 1, "kinetic_energy_and_motion": "Si 44%, O 43%"}, {"frequency_cm-1": 376, "symmetry": "A", "area_percent_of_strongest": 2, "kinetic_energy_and_motion": "Si 47%, O 43%"}, {"frequency_cm-1": 379, "symmetry": "A", "area_percent_of_strongest": 6, "kinetic_energy_and_motion": "O 40%, Si 32%, N 28%"}, {"frequency_cm-1": 393, "symmetry": "A", "area_percent_of_strongest": 6, "kinetic_energy_and_motion": "Si 43%, O 40%, N 17%"}, {"frequency_cm-1": 393, "symmetry": "A", "area_percent_of_strongest": 1, "kinetic_energy_and_motion": "Si 43%, O 40%, N 17%"}, {"frequency_cm-1": 397, "symmetry": "A", "area_percent_of_strongest": 100, "kinetic_energy_and_motion": "Si 50%, O 37%"}, {"frequency_cm-1": 426, "symmetry": "A", "area_percent_of_strongest": 15, "kinetic_energy_and_motion": "N 55%, Si 28%, O 17%"}, {"frequency_cm-1": 439, "symmetry": "A", "area_percent_of_strongest": "<1", "kinetic_energy_and_motion": "N 47%, Si 35%, O 17%"}, {"frequency_cm-1": 440, "symmetry": "A", "area_percent_of_strongest": "<1", "kinetic_energy_and_motion": "N 47%, Si 35%, O 17%"}, {"frequency_cm-1": 449, "symmetry": "A", "area_percent_of_strongest": 5, "kinetic_energy_and_motion": "Si 64%, N 22%"}, {"frequency_cm-1": 453, "symmetry": "A", "area_percent_of_strongest": "<1", "kinetic_energy_and_motion": "N 46%, Si 36%, O 18%"}, {"frequency_cm-1": 454, "symmetry": "A", "area_percent_of_strongest": "<1", "kinetic_energy_and_motion": "N 48%, Si 35%, O 17%"}, {"frequency_cm-1": 480, "symmetry": "A", "area_percent_of_strongest": 4, "kinetic_energy_and_motion": "Si 69%, O 19%"}, {"frequency_cm-1": 482, "symmetry": "A", "area_percent_of_strongest": 1, "kinetic_energy_and_motion": "N 57%, Si 24%, O 19%"}, {"frequency_cm-1": 501, "symmetry": "A", "area_percent_of_strongest": 6, "kinetic_energy_and_motion": "Si 49%, N 26%, O 25%"}, {"frequency_cm-1": 556, "symmetry": "A", "area_percent_of_strongest": 1, "kinetic_energy_and_motion": "N 69%, Si 22%"}, {"frequency_cm-1": 618, "symmetry": "A", "area_percent_of_strongest": 1, "kinetic_energy_and_motion": "Si 67%, N 18%"}, {"frequency_cm-1": 618, "symmetry": "A", "area_percent_of_strongest": "<1", "kinetic_energy_and_motion": "Si 67%, N 18%"}, {"frequency_cm-1": 624, "symmetry": "A", "area_percent_of_strongest": "<1", "kinetic_energy_and_motion": "Si 72%, N 16%"}, {"frequency_cm-1": 631, "symmetry": "A", "area_percent_of_strongest": "<1", "kinetic_energy_and_motion": "Si 81%"}, {"frequency_cm-1": 643, "symmetry": "A", "area_percent_of_strongest": "<1", "kinetic_energy_and_motion": "Si 57%, N 24%, O 19%"}, {"frequency_cm-1": 644, "symmetry": "A", "area_percent_of_strongest": "<1", "kinetic_energy_and_motion": "Si 57%, N 24%, O 19%"}, {"frequency_cm-1": 697, "symmetry": "A", "area_percent_of_strongest": "<1", "kinetic_energy_and_motion": "Si 94%"}, {"frequency_cm-1": 842, "symmetry": "A", "area_percent_of_strongest": 7, "kinetic_energy_and_motion": "N 72%, Si 28%"}, {"frequency_cm-1": 869, "symmetry": "A", "area_percent_of_strongest": "<1", "kinetic_energy_and_motion": "N 76%, Si 21%"}, {"frequency_cm-1": 874, "symmetry": "A", "area_percent_of_strongest": "<1", "kinetic_energy_and_motion": "N 75%, Si 19%"}, {"frequency_cm-1": 879, "symmetry": "A", "area_percent_of_strongest": "<1", "kinetic_energy_and_motion": "N 72%, Si 17%"}, {"frequency_cm-1": 884, "symmetry": "A", "area_percent_of_strongest": 1, "kinetic_energy_and_motion": "N 75%"}, {"frequency_cm-1": 888, "symmetry": "A", "area_percent_of_strongest": "<1", "kinetic_energy_and_motion": "N 71%, Si 22%"}, {"frequency_cm-1": 890, "symmetry": "A", "area_percent_of_strongest": "<1", "kinetic_energy_and_motion": "N 75%, Si 22%"}, {"frequency_cm-1": 892, "symmetry": "A", "area_percent_of_strongest": "<1", "kinetic_energy_and_motion": "N 69%, Si 20%"}, {"frequency_cm-1": 909, "symmetry": "A", "area_percent_of_strongest": 2, "kinetic_energy_and_motion": "N 46%, O 31%, Si 24%"}, {"frequency_cm-1": 910, "symmetry": "A", "area_percent_of_strongest": 3, "kinetic_energy_and_motion": "N 72%, Si 18%"}, {"frequency_cm-1": 913, "symmetry": "A", "area_percent_of_strongest": 5, "kinetic_energy_and_motion": "O 50%, Si 39%; stretches Si–O"}, {"frequency_cm-1": 926, "symmetry": "A", "area_percent_of_strongest": 1, "kinetic_energy_and_motion": "O 51%, Si 40%; stretches Si–O"}, {"frequency_cm-1": 927, "symmetry": "A", "area_percent_of_strongest": 1, "kinetic_energy_and_motion": "O 49%, Si 38%; stretches Si–O"}, {"frequency_cm-1": 932, "symmetry": "A", "area_percent_of_strongest": "<1", "kinetic_energy_and_motion": "O 41%, N 31%, Si 27%; stretches Si–O"}, {"frequency_cm-1": 951, "symmetry": "A", "area_percent_of_strongest": "<1", "kinetic_energy_and_motion": "O 52%, Si 37%; stretches Si–O"}, {"frequency_cm-1": 952, "symmetry": "A", "area_percent_of_strongest": "<1", "kinetic_energy_and_motion": "O 55%, Si 37%; stretches Si–O"}, {"frequency_cm-1": 965, "symmetry": "A", "area_percent_of_strongest": "<1", "kinetic_energy_and_motion": "N 47%, Si 27%, O 26%; stretches Si–O"}, {"frequency_cm-1": 979, "symmetry": "A", "area_percent_of_strongest": 5, "kinetic_energy_and_motion": "N 82%"}, {"frequency_cm-1": 990, "symmetry": "A", "area_percent_of_strongest": 2, "kinetic_energy_and_motion": "N 77%, Si 20%"}, {"frequency_cm-1": 997, "symmetry": "A", "area_percent_of_strongest": 1, "kinetic_energy_and_motion": "N 76%, Si 20%"}, {"frequency_cm-1": 999, "symmetry": "A", "area_percent_of_strongest": 2, "kinetic_energy_and_motion": "N 75%, Si 21%"}, {"frequency_cm-1": 1014, "symmetry": "A", "area_percent_of_strongest": 2, "kinetic_energy_and_motion": "N 75%, Si 21%"}, {"frequency_cm-1": 1015, "symmetry": "A", "area_percent_of_strongest": 5, "kinetic_energy_and_motion": "N 76%, Si 21%"}, {"frequency_cm-1": 1025, "symmetry": "A", "area_percent_of_strongest": 36, "kinetic_energy_and_motion": "O 57%, Si 40%; stretches Si–O"}], "optical_modes_by_where_symmetry_allows_them": {"Raman and infrared": "81A"}, "mean_electronic_permittivity": 3.38}, "ground_state": {"method": "r²SCAN", "program": "dft", "energy_above_hull_meV_per_atom": 2, "magnetic_order": "none"}, "notes_on_the_results": {"notes": ["The line at 283 cm⁻¹ is 75% as strong as the strongest, so the calculation's error could make them change places.", "In the vibration at 397 cm⁻¹, with the largest move of an atom taken as 0.1 Å, the first-order changes of length include +0.01 to +0.05 Å for Si–N (1.73 to 1.77 Å long, and changing most at 1.75), −0.08 to +0.04 Å for Sr–O (2.51 to 2.96 Å long, and changing most at 2.51), −0.07 to +0.02 Å for Ba–O (2.59 to 3.05 Å long, and changing most at 2.83), +0.01 to +0.02 Å for Sr–N (2.96 to 2.97 Å long) and +0.03 Å for Ba–N (3.02 to 3.03 Å long).", "Polar modes are given at their transverse frequencies, with only the Raman area that is scattered within about 15 cm⁻¹ of those. Their longitudinal and oblique waves scatter at other frequencies, up to 1090 cm⁻¹, and are left out of the lines, the total and the shares."]}, "run_times": {"this_property": ["r²SCAN DFPT Γ-point phonons, permittivity and Born charges with their ground state (28 atoms, 36 k-points, further k-points of its own for the field's response): 3.7 min on 16 vCPUs (Intel Xeon).", "r²SCAN DFPT Raman tensors and χ⁽²⁾ with their ground state (28 atoms, 3×3×3 k-mesh, further k-points of its own for the field's response): 3.4 min on 16 vCPUs (Intel Xeon).", "Together these used 1.9 vCPU-hours."]}}